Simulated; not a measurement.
{"formula": "TiFeCo6", "space_group": "P4/mmm", "property": "magnetocrystalline anisotropy and orbital moments", "method": {"name": "r²SCAN with spin–orbit coupling, in the projected form, by second variation, summed by tetrahedra, without the spins' canting", "program": "dft", "known_error": "On 20 ferromagnetic metals in our tests, given their measured structures and orders, it had the measured easy direction for 16 and the anisotropy constant within a factor of two for 10, but another order can reverse its sign. r²SCAN has no unique form for spins that can tilt. On 60 random magnets with small cells, in the DFT code but with smearing, older PAW data and coarser k-meshes, the spin–orbit part in its multicollinear form, which we trust less, differed from the projected form's by a median of 21%, and had the other sign for 6."}, "notes": ["The anisotropy field is 2K/M, the magnetic hardness is √(K/μ₀M²), and the bound on the energy product is for a coercivity as large as that field.", "The anisotropy is for 0 K, and includes the dipolar energy. We haven't tested the orbital moments against measurements.", "An element's sites are numbered as they come in the structure.", "The remaining notes are on the crystal's structure and ground state.", "r²SCAN puts the magnetic metals Cr, Fe and Co too low in energy beside many of their compounds, so one that has been made can seem unstable, most of all where that element is among its competing phases.", "r²SCAN can give a metal moments that are too large, or that the real one lacks, and can choose the wrong order."], "values": {"anisotropy_constant_MJ_per_m3": 0.12, "anisotropy_energy_meV_per_magnetic_atom": 0.0097, "easy_axis": "c", "direction_is_clear_of_the_k_point_error": true, "anisotropy_field_T": 0.21, "magnetic_hardness_parameter": 0.27, "bound_on_the_energy_product_kJ_per_m3": 205, "spin_magnetisation_T": 1.45, "orbital_moments_μB": {"spins along c": {"Ti": -0.018, "Fe": 0.053, "Co1": 0.063, "Co2": 0.07}, "spins along a": {"Ti": -0.018, "Fe": 0.053, "Co1": 0.07, "Co2": 0.068}}}, "structure": {"cell": {"a": 5.051, "c": 3.571}, "sites": [["Ti", "1a", 0, 0, 0], ["Fe", "1c", 0.5, 0.5, 0], ["Co", "2f", 0, 0.5, 0], ["Co", "4k", 0.2553, 0.2553, 0.5]], "relaxed_in": "r²SCAN", "starting_structure": "a calculated one from the Alexandria database"}, "ground_state": {"method": "r²SCAN", "program": "dft", "energy_above_hull_meV_per_atom": 85, "magnetic_order": "ferrimagnetic"}, "notes_on_the_results": {"notes": ["Spin–orbit coupling is added to the collinear state by second variation. In r²SCAN the spin moments within atomic spheres are Ti −0.70, Fe 3.02, Co1 1.65, Co2 1.67 μB. The magnetic atoms are taken to be those of Fe, Co1 and Co2.", "The easy axis is c. Spins at right angles to it, along a, cost 0.0097 meV per magnetic atom more, so K = 0.120 MJ/m³, to within about 0.013 from the k-points and how they are summed.", "In meV per magnetic atom, the energy along a less that along c is made of +0.0029 from spin–orbit coupling in second variation with smearing, +0.0008 from removing the smearing and +0.0060 from the dipolar fields between the atoms (without a sample's shape). Half the change in each element's spin–orbit energy is Ti −0.0007, Fe +0.0008, Co +0.0021. That splits what two elements cause together equally between them, and would add up to the first part if second order were exact.", "Orbital moments are means over a site's atoms, projected on orthogonalised (Löwdin) atomic orbitals, in second variation, and positive where parallel to the atom's spin.", "The dipolar part is summed over the spin density of the run without spin–orbit coupling. It leaves out each atom's field on itself, taking an atom to be all the points that lie nearest to it. With touching spheres as the atoms, it would be +0.0059 meV per magnetic atom, in place of +0.0060.", "In its projected form, r²SCAN sees the spin density only along the direction that is being tested, so a tilt of the spins away from that direction has no exchange field. Symmetry lets the spins cant when they lie along some of these directions. The projected form leaves out the energy of that canting, which can exceed the whole anisotropy, and reverse its sign.", "The finest k-mesh has 3,456 points. The directions' energies are summed on it by tetrahedra, which have no smearing but converge more slowly with the k-mesh. The density, the spin and orbital moments and the elements' shares have a Gaussian smearing of 0.1 eV. The PAW data and the cutoff, of 561 eV, are the defaults of the DFT code."]}, "run_times": {"this_property": ["r²SCAN single point (8 atoms, 432 k-points, spin-polarised): 24 s on 4 vCPUs (Intel Xeon).", "NumPy and SciPy, dipolar sum over the spin density: 4 s on 4 vCPUs (Intel Xeon).", "r²SCAN single point with force-theorem magnetic anisotropy, continued from the converged state (8 atoms, 432 k-points, 3,456-point k-mesh for the non-self-consistent bands, spin-polarised): 3.9 min on 4 vCPUs (Intel Xeon).", "Together these used 17 vCPU-minutes."]}}